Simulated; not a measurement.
{"formula": "Al4SnO7", "space_group": "Pmn2_1", "property": "point defect", "of": {"defect": "Sb on Sn's site"}, "method": {"name": "r²SCAN supercell at one k-point, searched from several starting structures in PBEsol, relaxed in VASP, given its energies by single points in our DFT code, corrected for its size, and set against HSE06's band edges", "program": "VASP 6.6.1 for the supercells' structures, with our DFT code for their energies, our DFT code for the band edges and the permittivity, and pydefect 0.10.1 for the correction", "known_error": "Twenty donors' levels were 0.15 eV from measured ones on average, but the seven deeper than 0.1 eV were 0.4 off and the worst 1.4; formation energies were 0.5 eV off for Schottky and Frenkel pairs, nearly all in halides, and a like calculation of neutral oxygen vacancies was 0.8 eV off. All those tests but the oxygen vacancies' had VASP's energies for the supercells, and not our DFT code's. The cells weren't relaxed again in our DFT code, which would usually change the energies only slightly. A capture's relaxation and emission peak are more sensitive to that."}, "notes": ["Charges from +1 to −3 were calculated, in a supercell of 96 atoms whose images lie 10.4 Å apart. There, at one mean-value k-point, away from Γ, VASP relaxed 16 defect structures with PBEsol, and then, with r²SCAN, the best at each charge that the defect held. A relaxation stops, often at its first step in the second functional, once it is predicted to gain under 4 meV more in the first or 8 meV in the second, and that gain is counted. One that runs out of steps may have up to 50 meV left. The size correction (after Kumagai and Oba) uses a static permittivity of 5.7 to 8.5 by axis.", "The remaining notes are on the crystal's structure and ground state.", "The gap in r²SCAN is typically 20 to 30% too narrow, by our tests."], "caution": "Some of these results are doubtful; see the notes after them.", "structure": {"cell": {"a": 12.64, "b": 5.177, "c": 4.966}, "sites": [["Al", "4b", 0.1207, 0.1699, 0], ["Al", "4b", 0.2443, 0.6732, 0.0139], ["Sn", "2a", 0, 0.6663, 0.3401], ["O", "2a", 0, 0.3104, 0.1005], ["O", "4b", 0.1237, 0.8375, 0.0835], ["O", "4b", 0.1479, 0.1957, 0.6646], ["O", "4b", 0.2199, 0.3643, 0.1676]], "relaxed_in": "r²SCAN", "starting_structure": "a calculated one from the Alexandria database"}, "values": {"host_band_gap_eV": 4.67, "stable_charges": [1, 0, -1], "further_charges_may_be_stable": true, "transition_levels": [{"charges": "+1/0", "above_valence_band_eV": 3.14, "below_conduction_band_eV": 1.53}, {"charges": "0/-1", "above_valence_band_eV": 3.78, "below_conduction_band_eV": 0.89}], "formation_energy_with_fermi_level_at_valence_band_top_eV": {"+1": -0.81, "0": 2.33, "-1": 6.11}, "formation_energy_with_fermi_level_in_mid_gap_eV": 1.53, "growth_for_these_energies": {"favours_the_defect": "most", "chemical_potentials_from_elements_at_0_K_eV": {"Sb": -0.04, "Sn": 0.0}, "in_equilibrium_with": ["the phases into which the crystal would decompose, in its place", "elemental Sn", "solid SnSb (structure by analogy)"]}, "unpaired_electrons": {"+1": 0, "0": 1, "-1": 0}, "capture_of_a_carrier": {"charge_before": 0, "captures": "hole", "zero_phonon_line_eV": 3.14, "relaxation_energy_eV": 1.71, "mean_phonon_energy_meV": 47, "huang_rhys_factor": 36.2, "classical_barrier_to_nonradiative_capture_eV": 0.3, "emission_peak_if_radiative_eV": 1.43, "emission_width_at_300_K_eV": 0.79}}, "ground_state": {"method": "r²SCAN", "program": "our DFT code", "energy_above_hull_meV_per_atom": 110, "magnetic_order": "none"}, "notes_on_the_results": {"notes": ["Aligned by the mean electrostatic potential, HSE06's valence-band top lies 0.50 eV below r²SCAN's, and its conduction-band bottom 0.22 eV above r²SCAN's, whose gap is 3.95 eV with the supercell's settings. These values leave out spin–orbit coupling, which narrows the ground state's gap by 0.02 eV. Unless it is said below, a deep level stays put while those edges move, so its depth changes by that edge's shift.", "The formation energies and levels are from single points in our DFT code with r²SCAN, at the same k-point, on the structures that VASP relaxed: the perfect cell's and the defect's at charges of +1, 0, −1, −2 and −3. The elements' energies are our DFT code's too, as the chemical potentials are. The structures, the spins, the orbitals that decide which states count and the relaxation that follows a capture are VASP's. So are r²SCAN's own gap and band edges above, and the energy by which the perfect crystal traps a carrier, which therefore compares only roughly with the energies here.", "At a charge of +1, it has 3 O at 2.03 Å, where Sn had 3 O at 2.20 Å. At a charge of 0, with one unpaired electron and 68% of the atoms' spin on one Sb, it has 2 O at 2.09 to 2.13 Å, where Sn had 3 O at 2.20 Å (of which 1 O is now 2.67 Å away), and lies 0.3 Å off the site. At a charge of −1, it has 2 O at 2.19 Å, where Sn had 3 O at 2.20 Å (of which 1 O is now 3.18 Å away), and lies 0.6 Å off the site. At a charge of −3, it has 1 O at 2.29 Å, where Sn had 3 O at 2.20 Å (of which 2 O are now 3.67 Å away), and lies 1.6 Å off the site, and 2 O atoms have moved 1.2 Å away from the defect's site.", "These energies put the crystal 110 meV per atom above its competing phases of other formulas, so it is taken as level with them, which narrows the chemical potentials' range or fixes them.", "At a charge of 0 the defect can capture a hole from the valence-band top, which frees 3.14 eV. The atoms then move, by 5.3 amu^½ Å in mass-weighted distance, and give 1.71 eV to phonons, so the emission peaks at 1.43 eV. Of that relaxation, 0.33 eV is the correction for the cell's size, mostly for the ions' polarisation beyond it. The motion and its forces are only those within the cell. By the forces that set off that motion, the phonons' mean energy is 47 meV, and so the Huang–Rhys factor is 36. That makes the band 0.67 eV wide at half its height in the cold, and 0.79 eV at 300 K. The two states' parabolas cross 0.30 eV up, which is the classical barrier to capture without light. Any error in HSE06's gap passes into these energies. Stiff modes rule the phonons' mean energy, so the Huang–Rhys factor is a lower bound. The hole is taken from its band's edge, though by this method it first traps itself in this crystal, by 0.74 eV, which would lower the zero-phonon line by as much. In our tests in GaN, this method's emission peaks were 0.15 to 0.9 eV too low.", "At a charge of −3, but for the move of the conduction-band bottom to HSE06's, electrons are bound hardly more deeply than in the perfect crystal, if at all, and may lie on the host. So that charge isn't counted. Whether a charge more negative than −1 is stable isn't known, since that turns on an energy that this method can't give.", "These numbers aren't settled, and are only for information. With the Fermi level at the valence-band top, the formation energy came out at 10.77 eV at a charge of −2 and 14.77 eV at −3. Counted from the valence-band top, the runs put the level (−1/−3) at 4.33 eV.", "O₂ is taken as no richer than at 1000 K and 1 bar, and all else is at 0 K. With the Fermi level less than 0.81 eV above the valence-band top its energy is below zero, so it would form until it had pushed the Fermi level back. No growth is in equilibrium with so unstable a crystal. Its own atoms' chemical potentials are on average 0.11 eV higher than those that are used, and one element's may be many times that, which would shift the formation energies, but not the levels.", "No charge more positive than +1 was calculated, so this Sb was never pentavalent, and a level may be missing low in the gap. Only the nearest neighbours are listed, so longer bonds may be left out. HSE06 often makes so wide a gap too narrow, by a few tenths of an eV or, in the widest, by over 2 eV, so levels may lie further from one edge or both than is given, and one just inside the true gap may be missed. The edges' error also passes into the formation energies of charged states, and of those with a shallow or localised carrier."]}, "run_times": {"this_property": ["Our DFT code, r²SCAN single point (24 atoms, 32 k-points): 14 s on 4 vCPUs (AMD EPYC).", "Our DFT code, HSE06 single point with band energies (24 atoms, 18 k-points, bands at 1 k-point): 74 s on 16 vCPUs (AMD EPYC).", "Our DFT code, r²SCAN single point with band energies (24 atoms, 64 k-points, bands at 4 k-points): 19 s on 4 vCPUs (AMD EPYC).", "Our DFT code, r²SCAN DFPT Γ-point phonons, permittivity and Born charges with their ground state (24 atoms, 32 k-points, further k-points of its own for the field's response): 62 s on 16 vCPUs (AMD EPYC).", "pydefect, finite-size charge corrections, 19 runs: 2 to 3 s each on 4 vCPUs (AMD EPYC), summing to 50 s.", "Our DFT code, r²SCAN single point, 6 runs (96 atoms, 1 k-point): from 24 s (charged cell) to 1.7 min (spin-polarised, charged cell) on 4 vCPUs (Intel Xeon), summing to 5.6 min.", "Its runs, timed or not, include those on the perfect crystal, and any on an element, but not those behind its hull of competing phases."]}}